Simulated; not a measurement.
{"formula": "NdN", "space_group": "Fm-3m", "property": "the gap and the moments in a hybrid functional", "method": {"name": "a hybrid functional, starting from the crystal as relaxed in r²SCAN", "program": "dft", "settings": {"hybrid": "r2SCAN0"}, "run_in": "r²SCAN0", "as_run": ["The DFT code calculated the crystal as relaxed in r²SCAN, with no atom moved, in r²SCAN0, which has 25% exact exchange at every range, with the rest of exchange and correlation from r²SCAN."], "in_general": "Bands and any moments are made self-consistent in the hybrid from the ground state's magnetic order, with atoms held and without spin–orbit coupling. The less a crystal screens, the more exact exchange it needs. In our tests against 125 nonmagnetic solids' measured gaps, HSE06 was mostly nearer where PBE0 gave under 5 eV, which averaged 0.5 too wide. PBE0 was nearer above. Beyond 6.5 eV both fell short. The DFT code gives the levels and the moments, and our own scripts find the band edges among them.", "caveats": ["The 4f electrons of Nd are held in the core, so these bands lack their levels, some of which may really lie inside a gap.", "Our PAW files hold the 4f electrons of Nd in the core, as those of a trivalent ion, so its 4f moments and levels are left out unless a method treats that shell by name."]}, "notes": ["The DFT code calculated the crystal as relaxed in r²SCAN, with no atom moved, in r²SCAN0, which has 25% exact exchange at every range, with the rest of exchange and correlation from r²SCAN.", "The 4f electrons of Nd are held in the core, so these bands lack their levels, some of which may really lie inside a gap."], "values": {"band_gap_by_r²SCAN0_in_eV": 1.44}, "structure": {"cell": {"a": 5.156}, "sites": [["Nd", "4a", 0, 0, 0], ["N", "4b", 0.5, 0.5, 0.5]], "relaxed_in": "r²SCAN", "starting_structure": "a measured one from the Crystallography Open Database"}, "notes_on_the_results": {"notes": ["Band gap (r²SCAN0): 1.44 eV, indirect, from Γ to X. The least direct gap is 1.56 eV, at X. r²SCAN's own gap is 0.12 eV, and its least direct gap is 0.22 eV."]}, "run_times": {"this_calculation": ["r²SCAN0 single point (2 atoms, 432 k-points): 5 s on 16 vCPUs (AMD EPYC).", "r²SCAN0 single point with band energies, 2 runs (2 atoms, 432 k-points): 12 s (bands at 1 k-point) and 20 s (bands at 4 k-points) on 16 vCPUs (Intel Xeon).", "Together these used 9.9 vCPU-minutes."]}}